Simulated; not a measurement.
{"formula": "Cs2SrYbSb2", "space_group": "P-4m2", "property": "effective masses", "method": {"name": "r²SCAN+rVV10 without spin–orbit coupling or phonons, as the bare bands' conductivity masses, averaged over each edge's carriers at 300 K", "program": "The DFT code and BoltzTraP2 26.3.1"}, "notes": ["A carrier's mass is the harmonic mean over directions.", "The distance to the next band is the least at one k-point, among the states within 0.1 eV of the edge.", "Spin–orbit coupling on its heavy atoms can change the masses markedly.", "Values are capped at 50 mₑ. A heavier mass is only rough, and the interpolation's noise can make it far too light.", "Coordinates of k are in the reciprocal axes of the conventional cell.", "The remaining notes are on the crystal's structure and ground state.", "r²SCAN binds trivalent Yb too weakly, by about 0.6 eV for each Yb atom beyond its usual error, and divalent YbCl₂ by 0.4, in our tests against measurement.", "r²SCAN puts ytterbium's filled 4f states too high, so the real gap may be much wider than r²SCAN's.", "With spin–orbit coupling a gap in r²SCAN+rVV10 is usually too narrow, so it needn't be nearer the real one than the gap without."], "caution": "Some of these results are doubtful; see the notes after them.", "values": {"electron_mass_mₑ": 0.34, "electron_masses_by_direction_mₑ": {"in the ab plane": 0.28, "along c": 0.56}, "electron_density_of_states_mass_mₑ": 0.35, "effective_density_of_conduction_states_at_300_K_per_cm3": 5.1e+18, "conduction_bottom_at": "Γ", "distance_to_the_next_conduction_band_eV": 0.27, "hole_mass_mₑ": "over 50", "hole_masses_by_direction_mₑ": {"in the ab plane": "over 50", "along c": "over 50"}, "hole_density_of_states_mass_mₑ": "over 50", "valence_top_at": "near k = (0.3, 0.3, 0.5)", "distance_to_the_next_valence_band_eV": 0.0}, "structure": {"cell": {"a": 5.506, "c": 8.797}, "sites": [["Cs", "2g", 0, 0.5, 0.3676], ["Sr", "1a", 0, 0, 0], ["Yb", "1b", 0.5, 0.5, 0], ["Sb", "2g", 0, 0.5, 0.8075]], "relaxed_in": "r²SCAN+rVV10", "starting_structure": "a calculated one from the Open Quantum Materials Database"}, "ground_state": {"method": "r²SCAN+rVV10", "program": "dft", "energy_above_hull_meV_per_atom": 18, "magnetic_order": "none"}, "notes_on_the_results": {"notes": ["Holes, whose edge lies at a point near k = (0.3, 0.3, 0.5): 290 mₑ in the ab plane and 920 along c, with a harmonic mean of 380. Their density-of-states mass, with all bands and valleys, is 81 mₑ. At the edge's own wavevector, the next band lies 0.02 eV lower. Among the states within 0.1 eV of the edge, that vertical distance falls to zero.", "HSE06 puts the valence top at M, so the holes' masses may differ from these.", "The gap of these bands, 0.24 eV, is well under HSE06's, 1.90, so a light band's mass is probably too light.", "r²SCAN+rVV10 puts ytterbium's filled 4f states too high, so the holes here may be theirs where a real crystal's aren't.", "The remaining notes are on the crystal's structure and ground state.", "Spin–orbit coupling takes the ground state's density of states at the Fermi level from 0.00 to 2.12 per eV per atom."], "on_the_method": {"known_error": "We have no test on bands as narrow as its holes', whose masses depend strongly on the functional, and whose real carriers often hop as small polarons."}}, "run_times": {"this_property": ["r²SCAN+rVV10 single point with band energies, 4 runs (6 atoms, 96 k-points): from 14 s (bands at 1 k-point) to 47 s (bands at 54 k-points) on 4 vCPUs (Intel Xeon), summing to 2.1 min.", "r²SCAN+rVV10 single point with band energies, 3 runs (6 atoms, 96 k-points): from 15 s to 22 s (both of those: bands at 320 k-points) on 16 vCPUs (Intel Xeon), summing to 53 s.", "BoltzTraP2, band interpolation and Boltzmann transport (6 atoms, 9 bands, 221 irreducible k-points): 8 s on 4 vCPUs (AMD EPYC).", "Together these used 23 vCPU-minutes."]}}